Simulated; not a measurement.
{"formula": "Hf3O", "space_group": "R-3c", "property": "Bader charges", "method": {"name": "r²SCAN, with Bader's analysis of the density", "program": "our DFT code", "known_error": "In our tests on over 100 crystals, our DFT code's and VASP's mean charges of an element differed by 0.01 e in the median, and by about 0.3 e at most, in perchlorates, where our DFT code's match a calculation with all the electrons."}, "notes": ["A Bader charge is not an oxidation state: in a salt it's usually smaller, and in an alloy it also counts how the atoms share the space.", "Our own script averages the atoms' charges, and gives any maximum of the density on a bond between two like atoms of a non-metal or metalloid to those atoms.", "Electrons between the atoms, as in an electride, count as an atom's unless the density has a maximum there.", "The values leave out spin–orbit coupling."], "structure": {"cell": {"a": 5.573, "c": 15.294}, "sites": [["Hf", "18e", 0.3381, 0, 0.25], ["O", "6b", 0, 0, 0]], "relaxed_in": "r²SCAN", "starting_structure": "a calculated one from the Alexandria database"}, "values": {"mean_charges_e": {"Hf": 0.51, "O": -1.51}, "mean_basin_volumes_Å3": {"Hf": 19.6, "O": 9.8}}, "ground_state": {"method": "r²SCAN", "program": "our DFT code", "energy_above_hull_meV_per_atom": 6, "magnetic_order": "none"}, "run_times": {"this_property": ["Our DFT code, r²SCAN single point with Bader charges (8 atoms, 9×9×9 k-mesh): 43 s on 4 vCPUs (AMD EPYC)."]}}